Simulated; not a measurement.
{"formula": "P2TeO6F2", "space_group": "P-3", "property": "infrared spectrum", "method": {"name": "r²SCAN+rVV10, from the harmonic vibrations at Γ and the Born charges, with the response to a field in r²SCAN", "program": "dft", "known_error": "In our tests of r²SCAN on 200 measured infrared and Raman lines of 41 crystals, half of the frequencies were within 1.6% and nine in ten within 7%, soft ones worst, but no intensity was compared with a measurement."}, "notes": ["By symmetry, the optical modes are 5Ag + 5Eg, seen in Raman spectra alone; and 5Au + 5Eu, seen in infrared spectra alone.", "Only a few kinds of bond are examined in naming a mode's motion, so it may also stretch others.", "The lines are at their harmonic, transverse frequencies, and a negative one is imaginary. Stability away from Γ wasn't calculated. Intensities are areas, averaged over directions and for a mole of the formula as it's written. A relative one has the largest as 100, and is null where symmetry forbids the line. Brackets give the direction of the field that is absorbed. Only the main shares of the kinetic energy are given.", "The values leave out spin–orbit coupling.", "The remaining notes are on the crystal's structure and ground state.", "The gap in r²SCAN+rVV10 is typically 20 to 30% too narrow, by our tests.", "With spin–orbit coupling a gap in r²SCAN+rVV10 is usually too narrow, so it needn't be nearer the real one than the gap without."], "caution": "Some of these results are doubtful; see the notes after them.", "structure": {"cell": {"a": 5.115, "c": 6.821}, "sites": [["P", "2d", "1/3", "2/3", 0.2451], ["Te", "1a", 0, 0, 0], ["O", "6g", 0.0611, 0.3679, 0.1848], ["F", "2d", "1/3", "2/3", 0.4712]], "relaxed_in": "r²SCAN+rVV10", "starting_structure": "a calculated one from the Alexandria database"}, "values": {"infrared_active_lines": 10, "strongest_line_cm-1": 996, "its_intensity_km_per_mol": 7110, "total_intensity_km_per_mol": 11814, "highest_polar_longitudinal_frequency_cm-1": 1182, "lines": [{"frequency_cm-1": -28, "symmetry": "Eu (⊥ c)", "relative_intensity": 6, "raman_active": false, "kinetic_energy": "F 49%, O 45%", "motion": "turns PO₃F groups"}, {"frequency_cm-1": 107, "symmetry": "Eg", "relative_intensity": null, "raman_active": true, "kinetic_energy": "O 61%, F 27%", "motion": "turns PO₃F groups"}, {"frequency_cm-1": 110, "symmetry": "Au (∥ c)", "relative_intensity": 0, "raman_active": false, "kinetic_energy": "O 87%", "motion": "turns PO₃F groups"}, {"frequency_cm-1": 154, "symmetry": "Ag", "relative_intensity": null, "raman_active": true, "kinetic_energy": "O 63%, P 23%", "motion": "shifts PO₃F groups"}, {"frequency_cm-1": 167, "symmetry": "Eu (⊥ c)", "relative_intensity": 18, "raman_active": false, "kinetic_energy": "Te 52%, O 38%"}, {"frequency_cm-1": 183, "symmetry": "Eg", "relative_intensity": null, "raman_active": true, "kinetic_energy": "F 45%, O 39%, P 16%", "motion": "shifts PO₃F groups"}, {"frequency_cm-1": 297, "symmetry": "Au (∥ c)", "relative_intensity": 3, "raman_active": false, "kinetic_energy": "Te 49%, O 26%", "motion": "stretches Te–O"}, {"frequency_cm-1": 328, "symmetry": "Ag", "relative_intensity": null, "raman_active": true, "kinetic_energy": "O 75%", "motion": "turns PO₃F groups"}, {"frequency_cm-1": 350, "symmetry": "Eu (⊥ c)", "relative_intensity": 7, "raman_active": false, "kinetic_energy": "O 74%, F 23%", "motion": "bends PO₃F groups"}, {"frequency_cm-1": 380, "symmetry": "Eg", "relative_intensity": null, "raman_active": true, "kinetic_energy": "O 78%, F 18%", "motion": "bends PO₃F groups"}, {"frequency_cm-1": 475, "symmetry": "Au (∥ c)", "relative_intensity": 4, "raman_active": false, "kinetic_energy": "O 64%, P 22%", "motion": "bends PO₃F groups"}, {"frequency_cm-1": 494, "symmetry": "Ag", "relative_intensity": null, "raman_active": true, "kinetic_energy": "O 67%, F 18%", "motion": "bends PO₃F groups"}, {"frequency_cm-1": 521, "symmetry": "Eu (⊥ c)", "relative_intensity": 6, "raman_active": false, "kinetic_energy": "O 62%, P 24%", "motion": "bends PO₃F groups"}, {"frequency_cm-1": 552, "symmetry": "Eg", "relative_intensity": null, "raman_active": true, "kinetic_energy": "O 64%, P 27%", "motion": "bends PO₃F groups"}, {"frequency_cm-1": 893, "symmetry": "Au (∥ c)", "relative_intensity": 5, "raman_active": false, "kinetic_energy": "F 57%, P 28%", "motion": "stretches P–F"}, {"frequency_cm-1": 906, "symmetry": "Ag", "relative_intensity": null, "raman_active": true, "kinetic_energy": "F 50%, O 26%, P 24%", "motion": "stretches P–F"}, {"frequency_cm-1": 981, "symmetry": "Au (∥ c)", "relative_intensity": 17, "raman_active": false, "kinetic_energy": "O 79%, P 19%", "motion": "stretches P–O symmetrically"}, {"frequency_cm-1": 996, "symmetry": "Eu (⊥ c)", "relative_intensity": 100, "raman_active": false, "kinetic_energy": "O 52%, P 47%", "motion": "stretches P–O antisymmetrically"}, {"frequency_cm-1": 1066, "symmetry": "Ag", "relative_intensity": null, "raman_active": true, "kinetic_energy": "O 69%, P 25%", "motion": "stretches P–O symmetrically"}, {"frequency_cm-1": 1066, "symmetry": "Eg", "relative_intensity": null, "raman_active": true, "kinetic_energy": "O 58%, P 42%", "motion": "stretches P–O antisymmetrically"}]}, "ground_state": {"method": "r²SCAN+rVV10", "program": "dft", "energy_above_hull_meV_per_atom": 24, "magnetic_order": "none"}, "notes_on_the_results": {"notes": ["The Born charges, as means over directions and each element's atoms, are 4.20 for P, 5.60 for Te, −1.98 for O and −1.05 for F. A line's dipole needn't follow from the mean Born charges, since their principal values run from 3.97 to 6.41 for Te, from −4.14 to −0.70 for O and from −1.76 to −0.69 for F.", "The lowest vibration at Γ, at 28i cm⁻¹, is too near zero to tell whether the crystal would distort."]}, "run_times": {"this_property": ["r²SCAN+rVV10 finite-difference Γ-point phonons with their ground state (11 atoms, 72 k-points): 31 s on 16 vCPUs (AMD EPYC).", "r²SCAN DFPT permittivity and Born charges with their ground state (11 atoms, 72 k-points, further k-points of its own for the field's response): 8 s on 16 vCPUs (AMD EPYC).", "Together these used 10 vCPU-minutes."]}}